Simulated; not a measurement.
{"formula": "Cs2KRh(CN)6", "space_group": "P2_1/c", "property": "band gap under pressure", "method": {"name": "r²SCAN, from cells of slightly less and more volume with the shape and atoms relaxed, at 0 K", "program": "dft", "known_error": "In our tests of r²SCAN on nine mostly stiff crystals without moments, the gap's dE/d ln V was on average 1.0 eV from the measured one and its dE/dP 7 meV per GPa, though a soft crystal's error per GPa can be many times that."}, "notes": ["The remaining notes are on the crystal's structure and ground state.", "The gap in r²SCAN is typically 20 to 30% too narrow, by our tests."], "caution": "Some of these results are doubtful; see the notes after them.", "values": {"gap_slope_with_pressure_meV_per_GPa": 45.1, "gap_slope_with_log_volume_eV": -0.71, "least_direct_gap_slope_with_log_volume_eV": -0.78, "hydrostatic_bulk_modulus_GPa": 15.7}, "structure": {"cell": {"a": 7.743, "b": 8.266, "c": 13.511, "beta": 124.11}, "sites": [["Cs", "4e", 0.2218, 0.0742, 0.7473], ["K", "2a", 0, 0, 0], ["Rh", "2d", 0.5, 0, 0.5], ["C", "4e", 0.2539, 0.1312, 0.4653], ["C", "4e", 0.3272, 0.7021, 0.955], ["C", "4e", 0.41, 0.0261, 0.3299], ["N", "4e", 0.1084, 0.2056, 0.4426], ["N", "4e", 0.2241, 0.6824, 0.4276], ["N", "4e", 0.3589, 0.0448, 0.2317]], "relaxed_in": "r²SCAN", "starting_structure": "a calculated one from the Open Quantum Materials Database"}, "ground_state": {"method": "r²SCAN", "program": "dft", "energy_above_hull_meV_per_atom": 1, "band_gap_eV": 5.83, "magnetic_order": "none"}, "notes_on_the_results": {"notes": ["With 2% less and more volume (steps of 0.02 in ln V), and the shape and atoms relaxed, the pressure changes by +0.33 and −0.30 GPa, which is a bulk modulus of 15.7 GPa. Each 1% of volume changes a by 0.47%, b by 0.15% and c by 0.48%, and the angles too.", "The r²SCAN gap changes by +13 meV when squeezed and by −15 meV when stretched, so dE/d ln V is −0.71 eV and dE/dP is 45.1 meV per GPa.", "The least direct gap changes by +16 meV when squeezed and by −15 meV when stretched, so its dE/d ln V is −0.78 eV and its dE/dP is 49.7 meV per GPa.", "A slope of under 1 eV in the volume is within the method's error, so even its sign is unsure."]}, "run_times": {"this_property": ["r²SCAN relaxation in a fixed cell, 9 runs (32 atoms, 60 k-points): from 12 s (2 steps) to 49 s (5 steps) on 16 vCPUs, summing to 4.8 min.", "r²SCAN single point with band energies, 3 runs (32 atoms, 18 k-points): from 12 s (bands at 48 k-points) to 21 s (bands at 49 k-points) on 16 vCPUs, summing to 52 s.", "Together these used 90 vCPU-minutes."]}}